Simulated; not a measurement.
{"formula": "C2H5N4Cl", "space_group": "P2_1", "property": "effective masses", "method": {"name": "r²SCAN+rVV10 without spin–orbit coupling or phonons, as the bare bands' conductivity masses, averaged over each edge's carriers at 300 K", "program": "The DFT code and BoltzTraP2 26.3.1"}, "notes": ["A carrier's mass is the harmonic mean over directions.", "The distance to the next band is the least at one k-point, among the states within 0.1 eV of the edge.", "Values are capped at 50 mₑ. A heavier mass is only rough, and the interpolation's noise can make it far too light.", "Coordinates of k are in the reciprocal axes of the conventional cell.", "The remaining notes are on the crystal's structure and ground state.", "In a crystal of molecules, the gap in r²SCAN+rVV10 was typically 35 to 45% narrower than by G₀W₀ in our tests."], "structure": {"cell": {"a": 4.969, "b": 7.049, "c": 7.39, "beta": 90.3}, "sites": [["C", "2a", 0.0472, 0, 0.354], ["C", "2a", 0.0664, 0.8299, 0.2649], ["H", "2a", 0.1771, 0.0647, 0.4535], ["H", "2a", 0.2104, 0.7151, 0.2698], ["H", "2a", 0.2678, 0.7125, 0.6818], ["H", "2a", 0.3164, 0.2446, 0.072], ["H", "2a", 0.333, 0.0865, 0.9013], ["N", "2a", 0.1512, 0.3255, 0.8459], ["N", "2a", 0.1766, 0.5824, 0.7119], ["N", "2a", 0.2127, 0.1827, 0.9672], ["N", "2a", 0.3026, 0.478, 0.8325], ["Cl", "2a", 0.4611, 0.4221, 0.3209]], "relaxed_in": "r²SCAN+rVV10", "starting_structure": "a measured one from the Crystallography Open Database"}, "values": {"electron_mass_mₑ": 4.3, "electron_masses_by_direction_mₑ": {"along a": 1.6, "along b": 15, "along c": "over 50"}, "electron_density_of_states_mass_mₑ": 7.9, "effective_density_of_conduction_states_at_300_K_per_cm3": 5.6e+20, "conduction_bottom_at": "zone-boundary point k = (0.5, 0, −0.5)", "distance_to_the_next_conduction_band_eV": 0.0, "hole_mass_mₑ": 8.5, "hole_masses_by_direction_mₑ": {"at 9° from [10−1]": 4.7, "along b": 11, "at 24° from the normal to the bc plane": 19}, "hole_density_of_states_mass_mₑ": 15, "effective_density_of_valence_states_at_300_K_per_cm3": 1.5e+21, "valence_top_at": "zone-boundary point k = (0.5, 0, −0.5)", "distance_to_the_next_valence_band_eV": 0.0}, "ground_state": {"method": "r²SCAN+rVV10", "program": "dft", "energy_above_hull_meV_per_atom": 339, "magnetic_order": "none"}, "notes_on_the_results": {"notes": ["Electrons, whose edge lies at the zone-boundary point k = (0.5, 0, −0.5): 1.63 mₑ along a, 14.7 along b and 110 along c, with a harmonic mean of 4.35. Their density-of-states mass, with all bands and valleys, is 7.93 mₑ. At the edge's own wavevector, the next band lies 0.19 eV higher. Among the states within 0.1 eV of the edge, that vertical distance falls to zero.", "The remaining notes are on the crystal's structure and ground state.", "Another structure of this formula, a measured one (COD 4504589) in space group P2_1/c, made of separate Cl and C₂H₅N₄ groups whose atoms are bonded differently, lies 57 meV per atom below the crystal."], "on_the_method": {"known_error": "We have no test on crystals of molecules or on bands as narrow as its electrons' and holes', whose masses depend strongly on the functional, and whose real carriers often hop as small polarons."}}, "run_times": {"this_property": ["r²SCAN+rVV10 single point with band energies, 5 runs (24 atoms, 40 k-points): from 12 s (bands at 66 k-points) to 24 s (bands at 320 k-points) on 16 vCPUs (AMD EPYC), summing to 90 s.", "r²SCAN+rVV10 single point with band energies (24 atoms, 40 k-points, bands at 1 k-point): 9 s on 4 vCPUs (AMD EPYC).", "BoltzTraP2, band interpolation and Boltzmann transport (24 atoms, 8 bands, 574 irreducible k-points): 7 s on 4 vCPUs (AMD EPYC).", "Together these used 25 vCPU-minutes."]}}